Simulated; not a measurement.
{"formula": "Mg2(BO3)F", "space_group": "Pnma", "property": "surface energy and band edges", "of": {"face": "(1 1 1)", "termination": "Mg, with OF at 0.50 Å beneath it as cut"}, "method": {"name": "r²SCAN on a slab, with HSE06 for the band edges that are marked so", "program": "dft", "known_error": "In our tests on ten faces, ionisation energies were on average 0.4 eV off in HSE06 and 0.8 in r²SCAN, and up to 1.1 and 1.7 too low (MgO), and seven faces' affinities 0.3 and 0.4 eV off on average, and up to 0.9 and 1.2; the surface energy is untested."}, "notes": ["The band edges are the crystal's own, and leave out the face's states in the gap.", "The cut isn't flat, but goes round some atoms.", "The cut breaks 12.4 Mg–O (2.00 to 2.13 Å) and 8.3 Mg–F (2.06 to 2.15 Å) bonds per nm², for the two new faces together.", "The slab is bare and stoichiometric. A learned potential (PET-OMat) chose its cut and starting positions, from which r²SCAN relaxed it, with its middle held. A reconstruction may have been missed.", "The remaining notes are on the crystal's structure and ground state.", "The gap in r²SCAN is typically 20 to 30% too narrow, by our tests."], "caution": "Some of these results are doubtful; see the notes after them.", "structure": {"cell": {"a": 9.328, "b": 3.091, "c": 9.41}, "sites": [["Mg", "4c", 0.1017, 0.25, 0.1813], ["Mg", "4c", 0.1345, 0.25, 0.57], ["B", "4c", 0.173, 0.25, 0.87], ["O", "4c", 0.0285, 0.25, 0.8571], ["O", "4c", 0.2387, 0.25, 0.0025], ["O", "4c", 0.2569, 0.25, 0.7483], ["F", "4c", 0.0081, 0.25, 0.39]], "relaxed_in": "r²SCAN", "starting_structure": "a measured one from the Crystallography Open Database", "slab": {"atoms": 168, "thickness_A": 16.8, "surface_cell": {"a": 9.83, "b": 9.9, "gamma": 84.4}}}, "values": {"surface_energy_J_per_m2": 1.17, "ionisation_energy_eV": 5.65, "electron_affinity_eV": 0.24, "ionisation_energy_hse06_eV": 6.52, "electron_affinity_hse06_eV": -0.02, "gap_at_face_eV": 4.4, "empty_surface_states_below_conduction_bottom_eV": 1.01, "tensile_surface_stress_averaged_over_directions_N_per_m": -0.2, "outer_atoms_move_out_from_slab_middle_A": {"Mg": -0.43}}, "ground_state": {"method": "r²SCAN", "program": "dft", "energy_above_hull_meV_per_atom": 4, "magnetic_order": "none"}, "notes_on_the_results": {"notes": ["The lowest of the face's empty states lies only 1.25 eV under the vacuum level, and so may reach well outside the face.", "Another cut of this face gives 1.2 J/m²."]}, "run_times": {"this_property": ["The learned potential PET-OMat, first guess at the structure, which DFT may not use (28 atoms): 20 s on 4 vCPUs (AMD EPYC).", "The learned potential PET-OMat, screening and relaxations of candidate slabs, 4 runs: from 4.8 min (at most 128 atoms, 1 face) to 17 min (at most 128 atoms, 14 faces) on 16 vCPUs, summing to 34 min.", "r²SCAN relaxation in a fixed cell, 10 runs (4 k-points, cell with vacuum): from 29 s (112 atoms, 6 steps) to 74 s (168 atoms, 5 steps) on 16 vCPUs (AMD EPYC), summing to 8.7 min.", "r²SCAN single point, 15 runs (cell with vacuum): from 14 s (112 atoms, 4 k-points) to 79 s (168 atoms, 9 k-points) on 16 vCPUs, summing to 11 min.", "r²SCAN single point, 3 runs (28 atoms): from 12 s (60 k-points) to 22 s (81 k-points) on 4 vCPUs, summing to 56 s.", "r²SCAN single point with band energies, 5 runs (168 atoms, cell with vacuum): from 1.9 min (6 k-points, bands at 12 k-points) to 2.8 min (9 k-points, bands at 12 k-points) on 16 vCPUs (AMD EPYC), summing to 11 min.", "r²SCAN single point with band energies, 2 runs (28 atoms, bands at 1 k-point): 10 s (24 k-points) and 10 s (32 k-points) on 4 vCPUs (AMD EPYC).", "HSE06 single point with band energies (28 atoms, 24 k-points, bands at 2 k-points): 15 s on 16 vCPUs (AMD EPYC).", "HSE06 single point, 5 runs (112 atoms, 4 k-points, cell with vacuum): 2.7 to 2.9 min each on 16 vCPUs (AMD EPYC), summing to 14 min.", "Together these used 21 vCPU-hours.", "These runs were for 5 cuts of its faces together."]}}